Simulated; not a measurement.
{"formula": "GaCrNbO6", "space_group": "P4_2nm", "property": "electric field gradients and quadrupole couplings", "method": {"name": "r²SCAN+U (U = 1 eV on Cr)", "program": "dft", "known_error": "In our tests on 74 crystals, none a known magnet or with a U, 83 quadrupole couplings lay typically 10% from the measured ones, but small ones can be far off, and in four salts with nearly degenerate d orbitals Fe's Mössbauer splittings were mostly 1.6 to 3 times too large."}, "notes": ["The gradients are for atoms at rest. Vzz is the tensor's principal value of largest size. A coupling is the size of eQVzz/h, for the isotope's tabulated quadrupole moment Q (Stone, IAEA, INDC(NDS)-0833, 2021). A site's number counts its element's sites in the structure's order.", "The gradients are those of the magnetic state, whose order, uneven filling of the orbitals or slight distortion can give a site a gradient or an asymmetry that the structure's symmetry forbids. Where it makes a site's atoms differ, the largest is given. An NQR line leaves out the hyperfine field of that order, which would split it.", "The remaining notes are on the crystal's structure and ground state.", "r²SCAN+U can choose the wrong magnetic order, or give one to a crystal that really has none."], "caution": "The crystal's structure or ground state is in some doubt; see the notes after the results.", "structure": {"cell": {"a": 4.561, "c": 8.978}, "sites": [["Ga", "2a", 0, 0, 0], ["Cr", "2a", 0, 0, 0.3317], ["Nb", "2a", 0, 0, 0.6619], ["O", "4c", 0.1935, 0.1935, 0.1713], ["O", "4c", 0.1969, 0.1969, 0.4977], ["O", "4c", 0.2065, 0.2065, 0.8326]], "relaxed_in": "r²SCAN+U (U = 1 eV on Cr)", "starting_structure": "a calculated one from the Alexandria database"}, "values": {"sites": {"Ga": {"Vzz_1e21_V_per_m2": 1.83, "asymmetry": 0.32, "Vzz_axis": "at right angles to c", "isotope": "69Ga", "quadrupole_coupling_size_MHz": 7.57, "highest_NQR_line_MHz": 3.85}, "Cr": {"Vzz_1e21_V_per_m2": -8.27, "asymmetry": 0.42, "isotope": "53Cr", "quadrupole_coupling_size_MHz": 30.0, "highest_NQR_line_MHz": 15.4}, "Nb": {"Vzz_1e21_V_per_m2": 5.98, "asymmetry": 0.17, "isotope": "93Nb", "quadrupole_coupling_size_MHz": 46.2, "highest_NQR_line_MHz": 7.69}, "O1": {"Vzz_1e21_V_per_m2": -4.54, "asymmetry": 0.51, "isotope": "17O", "quadrupole_coupling_size_MHz": 2.81, "highest_NQR_line_MHz": 0.806}, "O2": {"Vzz_1e21_V_per_m2": 5.73, "asymmetry": 0.59, "isotope": "17O", "quadrupole_coupling_size_MHz": 3.55, "highest_NQR_line_MHz": 1.01}, "O3": {"Vzz_1e21_V_per_m2": 4.86, "asymmetry": 0.14, "isotope": "17O", "quadrupole_coupling_size_MHz": 3.01, "highest_NQR_line_MHz": 0.899}}}, "ground_state": {"method": "r²SCAN+U", "program": "dft", "energy_above_hull_meV_per_atom": 67, "magnetic_order": "ferromagnetic"}, "notes_on_the_results": {"notes": ["By Löwdin's projections, Ga's p orbital along the axis of Vzz holds 0.42 electrons, and the two across it 0.45 each on average. These counts move charge from anions to cations, so they compare only between sites with like neighbours, and to about 0.03 electron. In our tests an imbalance of under 0.2 electron followed the gradient poorly.", "The remaining notes are on the crystal's structure and ground state.", "The electrons with a U may settle in several states, and this is the lowest that a search found in this cell.", "In our tests on oxides of tetravalent or pentavalent Cr, so narrow a gap in r²SCAN with a U was typically a quarter of HSE06's. So it may be several times too narrow, though the only one that we could set against measurement was too wide."]}, "run_times": {"this_property": ["r²SCAN+U single point with electric field gradients (18 atoms, 256 k-points, spin-polarised): 23 s on 16 vCPUs (AMD EPYC).", "r²SCAN+U single point (18 atoms, 256 k-points, spin-polarised): 24 s on 16 vCPUs (AMD EPYC).", "Together these used 13 vCPU-minutes."]}}